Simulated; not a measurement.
{"material": "amorphous Si₀.₉Pr₀.₁O₁.₉₅ on GaN", "family": "amorphous insulators on GaN and silicon carbide", "design": {"channel": "GaN", "host": "Si", "guest": "Pr", "share": 0.1, "nitrogen": 0}, "what": "one periodic stack of amorphous Si₀.₉Pr₀.₁O₁.₉₅ and GaN(0001), with two interfaces", "formula": "Ga120Pr4H18N120O87Si36", "method": "Quenched from the melt with the learned potential PET-MAD, and partly relaxed in r²SCAN (our DFT code) with the channel's inner planes held. The barriers use this stack's line-up, HSE06 edges for the channel, and dielectric-dependent PBE0 edges for the vibrating glass. The channel is two mirrored halves, whose backs are capped with hydrogen and face each other across a gap.", "check_against_measurements": {"summary": "Barriers for holes were compared with 18 photoemission values from three groups, mostly of simple oxides on GaN. A change of insulator within one group's values was 0.63 eV off, against 1.03 eV for predicting no change, but among the metal oxides alone it was hardly better than predicting no change. Barriers for electrons failed the same check (1.6 eV off, no better than no change), and oxynitrides, the interface's own dipole and the other properties are unchecked.", "properties": {"barrier for holes": {"bar": "missed, with an error in a change of 0.63 eV, where 0.5 was allowed and predicting no change gives 1.03", "least_change_taken_as_resolved": "0.65 eV"}}, "failed": {"barrier for electrons": "an error in a change of 1.63 eV, against a bar of 0.50 and 1.60 for predicting no change"}}, "known_limit": "Against 12 measured cases on GaN and SiC, ten of this method's conduction edges were within about 0.8 eV, as often high as low. MgO's was about 3 eV too low, and that of an oxide of Al and Ti 1.5 eV too high. So a change in the barrier for electrons between insulators was no better than predicting none. Where our DFT code holds a lanthanide's 4f shell in the core, it uses pslibrary's PAW files with an added f projector. That projector was set by agreement with VASP, so a repeat in VASP isn't wholly independent.", "caveats": ["The learned potential treated Pr as La. DFT has Pr with its 4f shell in the core, so the edges leave out any 4f levels.", "By our own rule, a cell is partly crystallised if its cations' strongest Bragg peak is over half a perfect crystal's. Glassy ones have 0.15 to 0.4 of it, and some lie between.", "The hybrid's gaps of these glasses can miss those of real films by about 2 eV either way. Silica's is 9.9 eV against a measured 8.9 (Afanas'ev and Stesmans, 2000), and MgO's barriers on GaN are 2.3 eV for holes and 0.1 for electrons, against a measured 1.2 and 2.8 (Supardan and colleagues, 2019)."], "against_photoemission": "This very pair wasn't compared. In the check's SiO₂ on GaN, the barrier for holes is within 0.1 eV of the median of 2 series of measurements (whose values span 1.2 eV). This design may miss by another amount.", "quench_ps": 13.8, "partly_crystallised": false, "strongest_bragg_peak_of_the_cations": 0.194, "barriers_ev": {"electrons": 3.245, "holes": 2.473}, "r2scan_gap_at_one_k_point_ev": 2.204, "largest_force_left_ev_angstrom": 0.105, "structure_from_learned_potential": {"lattice_angstrom": [[9.567, 5.524, 0.0], [-9.567, 5.524, 0.0], [0.0, 0.0, 47.842]], "sites_fractional": [["Ga", 0.9976, 0.507, 0.585], ["Ga", 0.1678, 0.8359, 0.584], ["Ga", 0.0088, 0.0245, 0.588], ["Ga", 0.1503, 0.3163, 0.5873], ["Ga", 0.3275, 0.6661, 0.5894], ["Ga", 0.3351, 0.1694, 0.5834], ["Ga", 0.4897, 0.4938, 0.5908], ["Ga", 0.6801, 0.8385, 0.588], ["Ga", 0.5017, 0.0041, 0.5848], ["Ga", 0.6698, 0.3425, 0.5849], ["Ga", 0.8313, 0.6833, 0.585], ["Ga", 0.8245, 0.1638, 0.586], ["N", 0.1684, 0.6695, 0.5721], ["N", 0.3372, 0.0026, 0.5713], ["N", 0.1736, 0.1703, 0.5699], ["N", 0.3229, 0.4935, 0.5767], ["N", 0.5045, 0.8338, 0.5762], ["N", 0.5007, 0.3394, 0.5735], ["N", 0.6534, 0.6607, 0.5739], ["N", 0.8365, 0.0036, 0.5726], ["N", 0.6638, 0.1727, 0.5718], ["N", 0.8336, 0.5144, 0.5725], ["N", 0.0023, 0.8466, 0.5744], ["N", 0.9922, 0.3335, 0.5741], ["Ga", 0.1677, 0.6669, 0.5319], ["Ga", 0.3342, 0.0007, 0.5312], ["Ga", 0.1668, 0.1666, 0.5307], ["Ga", 0.332, 0.4986, 0.534], ["Ga", 0.5007, 0.8327, 0.5333], ["Ga", 0.5002, 0.3351, 0.5324], ["Ga", 0.6635, 0.6648, 0.5326], ["Ga", 0.834, 1.0, 0.5321], ["Ga", 0.6664, 0.1675, 0.5316], ["Ga", 0.8335, 0.502, 0.5318], ["Ga", 0.0005, 0.8359, 0.5325], ["Ga", 0.9992, 0.333, 0.5326], ["N", 0.0, 0.5, 0.5188], ["N", 0.1667, 0.8333, 0.5188], ["N", 0.0, 0.0, 0.5188], ["N", 0.1667, 0.3333, 0.5188], ["N", 0.3333, 0.6667, 0.5188], ["N", 0.3333, 0.1667, 0.5188], ["N", 0.5, 0.5, 0.5188], ["N", 0.6667, 0.8333, 0.5188], ["N", 0.5, 0.0, 0.5188], ["N", 0.6667, 0.3333, 0.5188], ["N", 0.8333, 0.6667, 0.5188], ["N", 0.8333, 0.1667, 0.5188], ["Ga", 0.0, 0.5, 0.4779], ["Ga", 0.1667, 0.8333, 0.4779], ["Ga", 0.0, 0.0, 0.4779], ["Ga", 0.1667, 0.3333, 0.4779], ["Ga", 0.3333, 0.6667, 0.4779], ["Ga", 0.3333, 0.1667, 0.4779], ["Ga", 0.5, 0.5, 0.4779], ["Ga", 0.6667, 0.8333, 0.4779], ["Ga", 0.5, 0.0, 0.4779], ["Ga", 0.6667, 0.3333, 0.4779], ["Ga", 0.8333, 0.6667, 0.4779], ["Ga", 0.8333, 0.1667, 0.4779], ["N", 0.1667, 0.6667, 0.4645], ["N", 0.3333, 1.0, 0.4645], ["N", 0.1667, 0.1667, 0.4645], ["N", 0.3333, 0.5, 0.4645], ["N", 0.5, 0.8333, 0.4645], ["N", 0.5, 0.3333, 0.4645], ["N", 0.6667, 0.6667, 0.4645], ["N", 0.8333, 1.0, 0.4645], ["N", 0.6667, 0.1667, 0.4645], ["N", 0.8333, 0.5, 0.4645], ["N", 0.0, 0.8333, 0.4645], ["N", 1.0, 0.3333, 0.4645], ["Ga", 0.1667, 0.6667, 0.4236], ["Ga", 0.3333, 1.0, 0.4236], ["Ga", 0.1667, 0.1667, 0.4236], ["Ga", 0.3333, 0.5, 0.4236], ["Ga", 0.5, 0.8333, 0.4236], ["Ga", 0.5, 0.3333, 0.4236], ["Ga", 0.6667, 0.6667, 0.4236], ["Ga", 0.8333, 1.0, 0.4236], ["Ga", 0.6667, 0.1667, 0.4236], ["Ga", 0.8333, 0.5, 0.4236], ["Ga", 0.0, 0.8333, 0.4236], ["Ga", 1.0, 0.3333, 0.4236], ["N", 0.0, 0.5, 0.4102], ["N", 0.1667, 0.8333, 0.4102], ["N", 0.0, 0.0, 0.4102], ["N", 0.1667, 0.3333, 0.4102], ["N", 0.3333, 0.6667, 0.4102], ["N", 0.3333, 0.1667, 0.4102], ["N", 0.5, 0.5, 0.4102], ["N", 0.6667, 0.8333, 0.4102], ["N", 0.5, 0.0, 0.4102], ["N", 0.6667, 0.3333, 0.4102], ["N", 0.8333, 0.6667, 0.4102], ["N", 0.8333, 0.1667, 0.4102], ["Ga", 0.0, 0.5, 0.3693], ["Ga", 0.1667, 0.8333, 0.3693], ["Ga", 0.0, 0.0, 0.3693], ["Ga", 0.1667, 0.3333, 0.3693], ["Ga", 0.3333, 0.6667, 0.3693], ["Ga", 0.3333, 0.1667, 0.3693], ["Ga", 0.5, 0.5, 0.3693], ["Ga", 0.6667, 0.8333, 0.3693], ["Ga", 0.5, 0.0, 0.3693], ["Ga", 0.6667, 0.3333, 0.3693], ["Ga", 0.8333, 0.6667, 0.3693], ["Ga", 0.8333, 0.1667, 0.3693], ["N", 0.1667, 0.6667, 0.3559], ["N", 0.3333, 1.0, 0.3559], ["N", 0.1667, 0.1667, 0.3559], ["N", 0.3333, 0.5, 0.3559], ["N", 0.5, 0.8333, 0.3559], ["N", 0.5, 0.3333, 0.3559], ["N", 0.6667, 0.6667, 0.3559], ["N", 0.8333, 1.0, 0.3559], ["N", 0.6667, 0.1667, 0.3559], ["N", 0.8333, 0.5, 0.3559], ["N", 0.0, 0.8333, 0.3559], ["N", 1.0, 0.3333, 0.3559], ["H", 0.3333, 1.0, 0.3346], ["H", 0.1667, 0.1667, 0.3346], ["H", 0.3333, 0.5, 0.3346], ["H", 0.5, 0.8333, 0.3346], ["H", 0.6667, 0.6667, 0.3346], ["H", 0.6667, 0.1667, 0.3346], ["H", 0.8333, 0.5, 0.3346], ["H", 0.0, 0.8333, 0.3346], ["H", 1.0, 0.3333, 0.3346], ["Ga", 0.0028, 0.5023, 0.9985], ["Ga", 0.1713, 0.8345, 0.998], ["Ga", 0.0042, 0.9996, 0.9997], ["Ga", 0.1696, 0.336, 0.0015], ["Ga", 0.3477, 0.6698, 0.9958], ["Ga", 0.3351, 0.1662, 0.0031], ["Ga", 0.5021, 0.4947, 0.0017], ["Ga", 0.6722, 0.8342, 0.001], ["Ga", 0.5064, 0.0075, 0.9989], ["Ga", 0.6733, 0.3334, 0.0033], ["Ga", 0.8336, 0.6662, 0.0034], ["Ga", 0.8442, 0.169, 0.999], ["N", 0.1764, 0.6686, 0.0099], ["N", 0.3371, 0.9994, 0.0134], ["N", 0.168, 0.1672, 0.0148], ["N", 0.3386, 0.5051, 0.0135], ["N", 0.5042, 0.8391, 0.012], ["N", 0.5052, 0.3285, 0.0152], ["N", 0.6647, 0.6643, 0.0149], ["N", 0.8395, 0.0012, 0.0132], ["N", 0.6757, 0.1668, 0.0133], ["N", 0.8383, 0.4992, 0.0153], ["N", 0.0048, 0.8324, 0.0136], ["N", 0.0044, 0.3386, 0.0132], ["Ga", 0.1686, 0.667, 0.0526], ["Ga", 0.3338, 0.9992, 0.0541], ["Ga", 0.1661, 0.1666, 0.0548], ["Ga", 0.3339, 0.5017, 0.054], ["Ga", 0.4996, 0.8336, 0.0533], ["Ga", 0.5006, 0.3329, 0.0554], ["Ga", 0.666, 0.6663, 0.055], ["Ga", 0.8346, 0.0005, 0.054], ["Ga", 0.6679, 0.1658, 0.0542], ["Ga", 0.8346, 0.4998, 0.0552], ["Ga", 0.0016, 0.834, 0.0542], ["Ga", 0.0003, 0.3343, 0.054], ["N", 0.0, 0.5, 0.0677], ["N", 0.1667, 0.8333, 0.0677], ["N", 0.0, 0.0, 0.0677], ["N", 0.1667, 0.3333, 0.0677], ["N", 0.3333, 0.6667, 0.0677], ["N", 0.3333, 0.1667, 0.0677], ["N", 0.5, 0.5, 0.0677], ["N", 0.6667, 0.8333, 0.0677], ["N", 0.5, 0.0, 0.0677], ["N", 0.6667, 0.3333, 0.0677], ["N", 0.8333, 0.6667, 0.0677], ["N", 0.8333, 0.1667, 0.0677], ["Ga", 0.0, 0.5, 0.1086], ["Ga", 0.1667, 0.8333, 0.1086], ["Ga", 0.0, 0.0, 0.1086], ["Ga", 0.1667, 0.3333, 0.1086], ["Ga", 0.3333, 0.6667, 0.1086], ["Ga", 0.3333, 0.1667, 0.1086], ["Ga", 0.5, 0.5, 0.1086], ["Ga", 0.6667, 0.8333, 0.1086], ["Ga", 0.5, 0.0, 0.1086], ["Ga", 0.6667, 0.3333, 0.1086], ["Ga", 0.8333, 0.6667, 0.1086], ["Ga", 0.8333, 0.1667, 0.1086], ["N", 0.1667, 0.6667, 0.122], ["N", 0.3333, 1.0, 0.122], ["N", 0.1667, 0.1667, 0.122], ["N", 0.3333, 0.5, 0.122], ["N", 0.5, 0.8333, 0.122], ["N", 0.5, 0.3333, 0.122], ["N", 0.6667, 0.6667, 0.122], ["N", 0.8333, 1.0, 0.122], ["N", 0.6667, 0.1667, 0.122], ["N", 0.8333, 0.5, 0.122], ["N", 0.0, 0.8333, 0.122], ["N", 1.0, 0.3333, 0.122], ["Ga", 0.1667, 0.6667, 0.1629], ["Ga", 0.3333, 1.0, 0.1629], ["Ga", 0.1667, 0.1667, 0.1629], ["Ga", 0.3333, 0.5, 0.1629], ["Ga", 0.5, 0.8333, 0.1629], ["Ga", 0.5, 0.3333, 0.1629], ["Ga", 0.6667, 0.6667, 0.1629], ["Ga", 0.8333, 1.0, 0.1629], ["Ga", 0.6667, 0.1667, 0.1629], ["Ga", 0.8333, 0.5, 0.1629], ["Ga", 0.0, 0.8333, 0.1629], ["Ga", 1.0, 0.3333, 0.1629], ["N", 0.0, 0.5, 0.1762], ["N", 0.1667, 0.8333, 0.1762], ["N", 0.0, 0.0, 0.1762], ["N", 0.1667, 0.3333, 0.1762], ["N", 0.3333, 0.6667, 0.1762], ["N", 0.3333, 0.1667, 0.1762], ["N", 0.5, 0.5, 0.1762], ["N", 0.6667, 0.8333, 0.1762], ["N", 0.5, 0.0, 0.1762], ["N", 0.6667, 0.3333, 0.1762], ["N", 0.8333, 0.6667, 0.1762], ["N", 0.8333, 0.1667, 0.1762], ["Ga", 0.0, 0.5, 0.2171], ["Ga", 0.1667, 0.8333, 0.2171], ["Ga", 0.0, 0.0, 0.2171], ["Ga", 0.1667, 0.3333, 0.2171], ["Ga", 0.3333, 0.6667, 0.2171], ["Ga", 0.3333, 0.1667, 0.2171], ["Ga", 0.5, 0.5, 0.2171], ["Ga", 0.6667, 0.8333, 0.2171], ["Ga", 0.5, 0.0, 0.2171], ["Ga", 0.6667, 0.3333, 0.2171], ["Ga", 0.8333, 0.6667, 0.2171], ["Ga", 0.8333, 0.1667, 0.2171], ["N", 0.1667, 0.6667, 0.2305], ["N", 0.3333, 1.0, 0.2305], ["N", 0.1667, 0.1667, 0.2305], ["N", 0.3333, 0.5, 0.2305], ["N", 0.5, 0.8333, 0.2305], ["N", 0.5, 0.3333, 0.2305], ["N", 0.6667, 0.6667, 0.2305], ["N", 0.8333, 1.0, 0.2305], ["N", 0.6667, 0.1667, 0.2305], ["N", 0.8333, 0.5, 0.2305], ["N", 0.0, 0.8333, 0.2305], ["N", 1.0, 0.3333, 0.2305], ["H", 0.3333, 1.0, 0.2518], ["H", 0.1667, 0.1667, 0.2518], ["H", 0.3333, 0.5, 0.2518], ["H", 0.5, 0.8333, 0.2518], ["H", 0.6667, 0.6667, 0.2518], ["H", 0.6667, 0.1667, 0.2518], ["H", 0.8333, 0.5, 0.2518], ["H", 0.0, 0.8333, 0.2518], ["H", 1.0, 0.3333, 0.2518], ["O", 0.7161, 0.1598, 0.9222], ["Si", 0.0597, 0.2804, 0.8787], ["Si", 0.6277, 0.0573, 0.6429], ["O", 0.7673, 0.2494, 0.8295], ["Pr", 0.3952, 0.8859, 0.895], ["O", 0.1962, 0.8791, 0.9598], ["O", 0.2626, 0.01, 0.666], ["O", 0.7512, 0.1093, 0.7432], ["O", 0.9286, 0.7074, 0.6457], ["O", 0.9964, 0.5269, 0.6219], ["O", 0.3887, 0.1506, 0.7651], ["O", 0.5337, 0.5949, 0.7909], ["O", 0.6772, 0.8211, 0.9635], ["Si", 0.6188, 0.1508, 0.844], ["Si", 0.2901, 0.5647, 0.8546], ["O", 0.2133, 0.5828, 0.8271], ["Si", 0.8206, 0.7658, 0.6496], ["O", 0.7796, 0.7455, 0.9015], ["Si", 0.5504, 0.7255, 0.9431], ["Si", 0.8877, 0.2074, 0.821], ["O", 0.9735, 0.2691, 0.7934], ["Si", 0.3156, 0.3172, 0.9529], ["O", 0.3692, 0.2051, 0.8776], ["O", 0.4618, 0.4199, 0.9668], ["O", 0.5815, 0.8715, 0.7133], ["O", 0.325, 0.6818, 0.627], ["O", 0.7014, 0.3394, 0.9618], ["Si", 0.7515, 0.8769, 0.9021], ["O", 0.1428, 0.137, 0.7705], ["O", 0.6737, 0.2397, 0.7809], ["Pr", 0.0406, 0.2379, 0.7492], ["Si", 0.5289, 0.293, 0.8889], ["Si", 0.3216, 0.9914, 0.6956], ["O", 0.9701, 0.5163, 0.9607], ["O", 0.4653, 0.4663, 0.6306], ["O", 0.8833, 0.1871, 0.9618], ["O", 0.8518, 0.4649, 0.668], ["O", 0.0927, 0.5893, 0.7811], ["O", 0.8926, 0.3821, 0.7469], ["Si", 0.5545, 0.6163, 0.8258], ["Si", 0.2375, 0.6707, 0.7985], ["O", 0.2362, 0.0302, 0.81], ["Si", 0.2497, 0.6151, 0.6564], ["O", 0.2972, 0.1578, 0.9631], ["O", 0.3548, 0.7025, 0.8739], ["O", 0.8389, 0.9535, 0.7266], ["Si", 0.6948, 0.9326, 0.8431], ["Si", 0.9435, 0.9617, 0.7012], ["Pr", 0.1959, 0.2547, 0.6597], ["O", 0.4541, 0.977, 0.6882], ["O", 0.6749, 0.6459, 0.6628], ["O", 0.4066, 0.5301, 0.8421], ["O", 0.2275, 0.8577, 0.7144], ["O", 0.1864, 0.4379, 0.8747], ["O", 0.6794, 0.1928, 0.6625], ["O", 0.9717, 0.2411, 0.8503], ["O", 0.1282, 0.6529, 0.6659], ["Si", 0.7317, 0.2445, 0.751], ["Si", 0.8629, 0.159, 0.9291], ["O", 0.5886, 0.8255, 0.9136], ["O", 0.3572, 0.136, 0.7108], ["Si", 0.6807, 0.5831, 0.9112], ["O", 0.6017, 0.7798, 0.8304], ["O", 0.2407, 0.3839, 0.7256], ["O", 0.5859, 0.4583, 0.8891], ["O", 0.7307, 0.0723, 0.6182], ["Si", 0.6172, 0.1937, 0.9419], ["O", 0.6923, 0.3578, 0.6221], ["Si", 0.4967, 0.8567, 0.6854], ["Si", 0.3246, 0.9687, 0.8258], ["Si", 0.0895, 0.8173, 0.7328], ["Si", 0.704, 0.3474, 0.655], ["O", 0.3566, 0.6741, 0.778], ["O", 0.521, 0.0617, 0.9613], ["O", 0.4868, 0.1056, 0.8233], ["O", 0.3208, 0.1501, 0.6221], ["O", 0.1878, 0.3321, 0.9638], ["O", 0.4009, 0.685, 0.9571], ["Si", 0.4043, 0.4613, 0.7213], ["Si", 0.8272, 0.51, 0.9521], ["O", 0.8518, 0.0113, 0.9205], ["O", 0.776, 0.9277, 0.8702], ["O", 0.4805, 0.3808, 0.7363], ["O", 0.3721, 0.7011, 0.6804], ["O", 0.5809, 0.3702, 0.6683], ["O", 0.6515, 0.5525, 0.8321], ["Si", 0.1679, 0.0017, 0.9498], ["O", 0.4337, 0.4672, 0.6869], ["O", 0.0014, 0.8652, 0.7136], ["O", 0.5668, 0.5973, 0.9302], ["O", 0.8278, 0.5379, 0.7794], ["O", 0.0025, 0.6516, 0.7369], ["O", 0.4741, 0.0248, 0.6273], ["O", 0.6143, 0.2424, 0.7295], ["O", 0.6004, 0.0013, 0.8558], ["Si", 0.2404, 0.1724, 0.8981], ["O", 0.8771, 0.8977, 0.6706], ["O", 0.1143, 0.1682, 0.8812], ["O", 0.1986, 0.8653, 0.6212], ["O", 0.5252, 0.2259, 0.9198], ["O", 0.6155, 0.2454, 0.8692], ["O", 0.2959, 0.8331, 0.807], ["O", 0.0624, 0.1763, 0.6166], ["Si", 0.5416, 0.4907, 0.661], ["O", 0.3005, 0.9284, 0.8583], ["Si", 0.952, 0.5398, 0.7624], ["Si", 0.4987, 0.682, 0.7675], ["Si", 0.2232, 0.0554, 0.7768], ["O", 0.053, 0.1244, 0.6975], ["O", 0.3061, 0.3043, 0.9195], ["Si", 0.4621, 0.226, 0.7356], ["O", 0.0279, 0.989, 0.962], ["O", 0.1929, 0.0278, 0.9159], ["O", 0.7956, 0.035, 0.8193], ["O", 0.4831, 0.6112, 0.7371], ["O", 0.6274, 0.8438, 0.7645], ["O", 0.7956, 0.6198, 0.9672], ["O", 0.7986, 0.8059, 0.6175], ["Pr", 0.6216, 0.3986, 0.7972], ["Si", 0.3129, 0.0095, 0.634], ["O", 0.7857, 0.5233, 0.9203], ["Si", 0.9789, 0.5909, 0.6503], ["Si", 0.6953, 0.9431, 0.7374], ["O", 0.1435, 0.9021, 0.7618], ["O", 0.9765, 0.2722, 0.9072], ["O", 0.603, 0.9181, 0.659], ["O", 0.191, 0.4491, 0.6575]]}, "structure_after_r2scan": {"lattice_angstrom": [[9.567, 5.524, 0.0], [-9.567, 5.524, 0.0], [0.0, 0.0, 47.842]], "sites_fractional": [["Ga", 0.994, 0.5073, 0.5864], ["Ga", 0.1656, 0.8324, 0.5844], ["Ga", 0.0092, 0.0192, 0.588], ["Ga", 0.1503, 0.3137, 0.589], ["Ga", 0.3269, 0.6628, 0.5882], ["Ga", 0.3349, 0.1697, 0.5834], ["Ga", 0.4947, 0.4964, 0.5903], ["Ga", 0.6706, 0.8392, 0.5836], ["Ga", 0.4999, 0.0038, 0.5845], ["Ga", 0.6697, 0.3387, 0.5845], ["Ga", 0.8357, 0.6795, 0.5878], ["Ga", 0.8211, 0.1601, 0.5867], ["N", 0.1664, 0.6662, 0.5722], ["N", 0.3351, 0.0015, 0.5714], ["N", 0.1726, 0.17, 0.5701], ["N", 0.3241, 0.4911, 0.5765], ["N", 0.4983, 0.8329, 0.5744], ["N", 0.5021, 0.3387, 0.5734], ["N", 0.6586, 0.6649, 0.5743], ["N", 0.8373, 0.0025, 0.5725], ["N", 0.6631, 0.1688, 0.5712], ["N", 0.8305, 0.5107, 0.5721], ["N", 0.0023, 0.8442, 0.5739], ["N", 0.9914, 0.333, 0.576], ["Ga", 0.1669, 0.6665, 0.532], ["Ga", 0.3335, 0.0003, 0.5313], ["Ga", 0.167, 0.1669, 0.5309], ["Ga", 0.3318, 0.4976, 0.5341], ["Ga", 0.4989, 0.8328, 0.5324], ["Ga", 0.5007, 0.3349, 0.5324], ["Ga", 0.6651, 0.6647, 0.5328], ["Ga", 0.8351, 0.0007, 0.5318], ["Ga", 0.6663, 0.167, 0.5314], ["Ga", 0.8332, 0.502, 0.532], ["Ga", 1.0, 0.8353, 0.5328], ["Ga", 0.9993, 0.3336, 0.5334], ["N", 0.0, 0.5, 0.5188], ["N", 0.1667, 0.8333, 0.5188], ["N", 0.0, 0.0, 0.5188], ["N", 0.1667, 0.3333, 0.5188], ["N", 0.3333, 0.6667, 0.5188], ["N", 0.3333, 0.1667, 0.5188], ["N", 0.5, 0.5, 0.5188], ["N", 0.6667, 0.8333, 0.5188], ["N", 0.5, 0.0, 0.5188], ["N", 0.6667, 0.3333, 0.5188], ["N", 0.8333, 0.6667, 0.5188], ["N", 0.8333, 0.1667, 0.5188], ["Ga", 0.0, 0.5, 0.4779], ["Ga", 0.1667, 0.8333, 0.4779], ["Ga", 0.0, 0.0, 0.4779], ["Ga", 0.1667, 0.3333, 0.4779], ["Ga", 0.3333, 0.6667, 0.4779], ["Ga", 0.3333, 0.1667, 0.4779], ["Ga", 0.5, 0.5, 0.4779], ["Ga", 0.6667, 0.8333, 0.4779], ["Ga", 0.5, 0.0, 0.4779], ["Ga", 0.6667, 0.3333, 0.4779], ["Ga", 0.8333, 0.6667, 0.4779], ["Ga", 0.8333, 0.1667, 0.4779], ["N", 0.1667, 0.6667, 0.4645], ["N", 0.3333, 1.0, 0.4645], ["N", 0.1667, 0.1667, 0.4645], ["N", 0.3333, 0.5, 0.4645], ["N", 0.5, 0.8333, 0.4645], ["N", 0.5, 0.3333, 0.4645], ["N", 0.6667, 0.6667, 0.4645], ["N", 0.8333, 1.0, 0.4645], ["N", 0.6667, 0.1667, 0.4645], ["N", 0.8333, 0.5, 0.4645], ["N", 0.0, 0.8333, 0.4645], ["N", 1.0, 0.3333, 0.4645], ["Ga", 0.1667, 0.6667, 0.4236], ["Ga", 0.3333, 1.0, 0.4236], ["Ga", 0.1667, 0.1667, 0.4236], ["Ga", 0.3333, 0.5, 0.4236], ["Ga", 0.5, 0.8333, 0.4236], ["Ga", 0.5, 0.3333, 0.4236], ["Ga", 0.6667, 0.6667, 0.4236], ["Ga", 0.8333, 1.0, 0.4236], ["Ga", 0.6667, 0.1667, 0.4236], ["Ga", 0.8333, 0.5, 0.4236], ["Ga", 0.0, 0.8333, 0.4236], ["Ga", 1.0, 0.3333, 0.4236], ["N", 0.0, 0.5, 0.4102], ["N", 0.1667, 0.8333, 0.4102], ["N", 0.0, 0.0, 0.4102], ["N", 0.1667, 0.3333, 0.4102], ["N", 0.3333, 0.6667, 0.4102], ["N", 0.3333, 0.1667, 0.4102], ["N", 0.5, 0.5, 0.4102], ["N", 0.6667, 0.8333, 0.4102], ["N", 0.5, 0.0, 0.4102], ["N", 0.6667, 0.3333, 0.4102], ["N", 0.8333, 0.6667, 0.4102], ["N", 0.8333, 0.1667, 0.4102], ["Ga", 0.0, 0.5, 0.3693], ["Ga", 0.1667, 0.8333, 0.3693], ["Ga", 0.0, 0.0, 0.3693], ["Ga", 0.1667, 0.3333, 0.3693], ["Ga", 0.3333, 0.6667, 0.3693], ["Ga", 0.3333, 0.1667, 0.3693], ["Ga", 0.5, 0.5, 0.3693], ["Ga", 0.6667, 0.8333, 0.3693], ["Ga", 0.5, 0.0, 0.3693], ["Ga", 0.6667, 0.3333, 0.3693], ["Ga", 0.8333, 0.6667, 0.3693], ["Ga", 0.8333, 0.1667, 0.3693], ["N", 0.1667, 0.6667, 0.3559], ["N", 0.3333, 1.0, 0.3559], ["N", 0.1667, 0.1667, 0.3559], ["N", 0.3333, 0.5, 0.3559], ["N", 0.5, 0.8333, 0.3559], ["N", 0.5, 0.3333, 0.3559], ["N", 0.6667, 0.6667, 0.3559], ["N", 0.8333, 1.0, 0.3559], ["N", 0.6667, 0.1667, 0.3559], ["N", 0.8333, 0.5, 0.3559], ["N", 0.0, 0.8333, 0.3559], ["N", 1.0, 0.3333, 0.3559], ["H", 0.3333, 1.0, 0.3346], ["H", 0.1667, 0.1667, 0.3346], ["H", 0.3333, 0.5, 0.3346], ["H", 0.5, 0.8333, 0.3346], ["H", 0.6667, 0.6667, 0.3346], ["H", 0.6667, 0.1667, 0.3346], ["H", 0.8333, 0.5, 0.3346], ["H", 0.0, 0.8333, 0.3346], ["H", 1.0, 0.3333, 0.3346], ["Ga", 0.9999, 0.501, 0.9981], ["Ga", 0.1685, 0.8331, 0.9984], ["Ga", 0.0014, 0.9978, 0.9997], ["Ga", 0.1672, 0.3342, 0.0014], ["Ga", 0.3445, 0.667, 0.996], ["Ga", 0.3326, 0.1646, 0.0028], ["Ga", 0.499, 0.4926, 0.0014], ["Ga", 0.6687, 0.8315, 0.0002], ["Ga", 0.5032, 0.0055, 0.9992], ["Ga", 0.671, 0.3312, 0.0029], ["Ga", 0.8303, 0.6639, 0.003], ["Ga", 0.8411, 0.1665, 0.9983], ["N", 0.1735, 0.6667, 0.0099], ["N", 0.3345, 0.9984, 0.0135], ["N", 0.1659, 0.1654, 0.0147], ["N", 0.336, 0.5027, 0.0137], ["N", 0.5018, 0.8372, 0.0119], ["N", 0.5033, 0.3268, 0.0149], ["N", 0.662, 0.6626, 0.0146], ["N", 0.836, 0.9987, 0.0128], ["N", 0.6739, 0.1653, 0.0132], ["N", 0.8358, 0.4973, 0.0151], ["N", 0.0014, 0.8301, 0.0135], ["N", 0.0011, 0.3363, 0.0128], ["Ga", 0.1682, 0.6665, 0.0526], ["Ga", 0.3335, 0.9993, 0.0542], ["Ga", 0.1659, 0.1664, 0.0548], ["Ga", 0.3336, 0.5013, 0.054], ["Ga", 0.4995, 0.8334, 0.0532], ["Ga", 0.5005, 0.3327, 0.0552], ["Ga", 0.6656, 0.6662, 0.0547], ["Ga", 0.8339, 0.0001, 0.0537], ["Ga", 0.6678, 0.1658, 0.0541], ["Ga", 0.8343, 0.4997, 0.055], ["Ga", 0.0009, 0.8335, 0.0541], ["Ga", 0.9997, 0.334, 0.0537], ["N", 0.0, 0.5, 0.0677], ["N", 0.1667, 0.8333, 0.0677], ["N", 0.0, 0.0, 0.0677], ["N", 0.1667, 0.3333, 0.0677], ["N", 0.3333, 0.6667, 0.0677], ["N", 0.3333, 0.1667, 0.0677], ["N", 0.5, 0.5, 0.0677], ["N", 0.6667, 0.8333, 0.0677], ["N", 0.5, 0.0, 0.0677], ["N", 0.6667, 0.3333, 0.0677], ["N", 0.8333, 0.6667, 0.0677], ["N", 0.8333, 0.1667, 0.0677], ["Ga", 0.0, 0.5, 0.1086], ["Ga", 0.1667, 0.8333, 0.1086], ["Ga", 0.0, 0.0, 0.1086], ["Ga", 0.1667, 0.3333, 0.1086], ["Ga", 0.3333, 0.6667, 0.1086], ["Ga", 0.3333, 0.1667, 0.1086], ["Ga", 0.5, 0.5, 0.1086], ["Ga", 0.6667, 0.8333, 0.1086], ["Ga", 0.5, 0.0, 0.1086], ["Ga", 0.6667, 0.3333, 0.1086], ["Ga", 0.8333, 0.6667, 0.1086], ["Ga", 0.8333, 0.1667, 0.1086], ["N", 0.1667, 0.6667, 0.122], ["N", 0.3333, 1.0, 0.122], ["N", 0.1667, 0.1667, 0.122], ["N", 0.3333, 0.5, 0.122], ["N", 0.5, 0.8333, 0.122], ["N", 0.5, 0.3333, 0.122], ["N", 0.6667, 0.6667, 0.122], ["N", 0.8333, 1.0, 0.122], ["N", 0.6667, 0.1667, 0.122], ["N", 0.8333, 0.5, 0.122], ["N", 0.0, 0.8333, 0.122], ["N", 1.0, 0.3333, 0.122], ["Ga", 0.1667, 0.6667, 0.1629], ["Ga", 0.3333, 1.0, 0.1629], ["Ga", 0.1667, 0.1667, 0.1629], ["Ga", 0.3333, 0.5, 0.1629], ["Ga", 0.5, 0.8333, 0.1629], ["Ga", 0.5, 0.3333, 0.1629], ["Ga", 0.6667, 0.6667, 0.1629], ["Ga", 0.8333, 1.0, 0.1629], ["Ga", 0.6667, 0.1667, 0.1629], ["Ga", 0.8333, 0.5, 0.1629], ["Ga", 0.0, 0.8333, 0.1629], ["Ga", 1.0, 0.3333, 0.1629], ["N", 0.0, 0.5, 0.1762], ["N", 0.1667, 0.8333, 0.1762], ["N", 0.0, 0.0, 0.1762], ["N", 0.1667, 0.3333, 0.1762], ["N", 0.3333, 0.6667, 0.1762], ["N", 0.3333, 0.1667, 0.1762], ["N", 0.5, 0.5, 0.1762], ["N", 0.6667, 0.8333, 0.1762], ["N", 0.5, 0.0, 0.1762], ["N", 0.6667, 0.3333, 0.1762], ["N", 0.8333, 0.6667, 0.1762], ["N", 0.8333, 0.1667, 0.1762], ["Ga", 0.0, 0.5, 0.2171], ["Ga", 0.1667, 0.8333, 0.2171], ["Ga", 0.0, 0.0, 0.2171], ["Ga", 0.1667, 0.3333, 0.2171], ["Ga", 0.3333, 0.6667, 0.2171], ["Ga", 0.3333, 0.1667, 0.2171], ["Ga", 0.5, 0.5, 0.2171], ["Ga", 0.6667, 0.8333, 0.2171], ["Ga", 0.5, 0.0, 0.2171], ["Ga", 0.6667, 0.3333, 0.2171], ["Ga", 0.8333, 0.6667, 0.2171], ["Ga", 0.8333, 0.1667, 0.2171], ["N", 0.1667, 0.6667, 0.2305], ["N", 0.3333, 1.0, 0.2305], ["N", 0.1667, 0.1667, 0.2305], ["N", 0.3333, 0.5, 0.2305], ["N", 0.5, 0.8333, 0.2305], ["N", 0.5, 0.3333, 0.2305], ["N", 0.6667, 0.6667, 0.2305], ["N", 0.8333, 1.0, 0.2305], ["N", 0.6667, 0.1667, 0.2305], ["N", 0.8333, 0.5, 0.2305], ["N", 0.0, 0.8333, 0.2305], ["N", 1.0, 0.3333, 0.2305], ["H", 0.3333, 1.0, 0.2518], ["H", 0.1667, 0.1667, 0.2518], ["H", 0.3333, 0.5, 0.2518], ["H", 0.5, 0.8333, 0.2518], ["H", 0.6667, 0.6667, 0.2518], ["H", 0.6667, 0.1667, 0.2518], ["H", 0.8333, 0.5, 0.2518], ["H", 0.0, 0.8333, 0.2518], ["H", 1.0, 0.3333, 0.2518], ["O", 0.7014, 0.1473, 0.9216], ["Si", 0.041, 0.2638, 0.877], ["Si", 0.6185, 0.0387, 0.6427], ["O", 0.7528, 0.2302, 0.8286], ["Pr", 0.3892, 0.8766, 0.8906], ["O", 0.1868, 0.8749, 0.9604], ["O", 0.2497, 0.0135, 0.665], ["O", 0.7463, 0.0963, 0.7437], ["O", 0.9463, 0.7031, 0.6629], ["O", 0.9826, 0.5769, 0.6199], ["O", 0.3794, 0.141, 0.7645], ["O", 0.5073, 0.5733, 0.7884], ["O", 0.6667, 0.8108, 0.9627], ["Si", 0.6013, 0.1351, 0.8417], ["Si", 0.2667, 0.5487, 0.8518], ["O", 0.1915, 0.5715, 0.8245], ["Si", 0.8307, 0.7457, 0.6545], ["O", 0.7658, 0.7346, 0.8996], ["Si", 0.5392, 0.714, 0.9424], ["Si", 0.87, 0.1856, 0.8195], ["O", 0.9575, 0.2505, 0.7921], ["Si", 0.3071, 0.312, 0.9526], ["O", 0.3572, 0.1962, 0.8772], ["O", 0.4529, 0.4155, 0.9666], ["O", 0.5505, 0.8742, 0.7142], ["O", 0.3307, 0.6809, 0.6257], ["O", 0.6947, 0.3334, 0.961], ["Si", 0.735, 0.8641, 0.9006], ["O", 0.1291, 0.1199, 0.7664], ["O", 0.6607, 0.2264, 0.7801], ["Pr", 0.0305, 0.2314, 0.7475], ["Si", 0.5175, 0.2797, 0.888], ["Si", 0.3011, 0.9696, 0.6931], ["O", 0.9634, 0.5125, 0.9604], ["O", 0.487, 0.4706, 0.629], ["O", 0.8713, 0.1763, 0.9607], ["O", 0.8631, 0.4366, 0.6662], ["O", 0.0701, 0.5843, 0.7793], ["O", 0.8798, 0.3708, 0.7457], ["Si", 0.5276, 0.5912, 0.8235], ["Si", 0.2174, 0.6596, 0.7961], ["O", 0.2186, 0.0174, 0.8078], ["Si", 0.2588, 0.5963, 0.654], ["O", 0.2902, 0.1534, 0.9628], ["O", 0.3404, 0.6851, 0.8711], ["O", 0.8, 0.9153, 0.7247], ["Si", 0.6734, 0.9112, 0.8407], ["Si", 0.9213, 0.9514, 0.7016], ["Pr", 0.1782, 0.2287, 0.6619], ["O", 0.4175, 0.9396, 0.6807], ["O", 0.679, 0.6303, 0.6668], ["O", 0.3777, 0.5076, 0.8388], ["O", 0.204, 0.833, 0.7107], ["O", 0.1597, 0.4232, 0.8717], ["O", 0.6754, 0.1708, 0.6634], ["O", 0.9518, 0.2112, 0.8489], ["O", 0.1344, 0.6222, 0.6655], ["Si", 0.7219, 0.2303, 0.7507], ["Si", 0.8485, 0.1465, 0.9281], ["O", 0.5733, 0.8126, 0.9128], ["O", 0.3469, 0.1111, 0.7105], ["Si", 0.6705, 0.5726, 0.9099], ["O", 0.583, 0.7562, 0.8288], ["O", 0.2316, 0.3611, 0.7208], ["O", 0.5795, 0.4461, 0.8878], ["O", 0.7165, 0.0501, 0.6169], ["Si", 0.607, 0.1862, 0.9416], ["O", 0.7091, 0.327, 0.6206], ["Si", 0.4823, 0.8367, 0.6839], ["Si", 0.3092, 0.9573, 0.8233], ["Si", 0.0754, 0.806, 0.731], ["Si", 0.7111, 0.3273, 0.6539], ["O", 0.3282, 0.65, 0.7745], ["O", 0.5127, 0.0588, 0.9619], ["O", 0.4709, 0.0959, 0.821], ["O", 0.3235, 0.1524, 0.622], ["O", 0.1791, 0.3262, 0.9637], ["O", 0.3919, 0.6723, 0.9574], ["Si", 0.3964, 0.4422, 0.7186], ["Si", 0.8197, 0.5043, 0.9516], ["O", 0.8363, 0.9987, 0.9189], ["O", 0.7528, 0.9125, 0.8686], ["O", 0.4726, 0.3635, 0.7346], ["O", 0.378, 0.6734, 0.6789], ["O", 0.5909, 0.3583, 0.6653], ["O", 0.618, 0.5197, 0.8294], ["Si", 0.16, 0.9974, 0.9498], ["O", 0.4286, 0.4394, 0.6846], ["O", 0.0011, 0.8772, 0.7146], ["O", 0.5566, 0.5867, 0.929], ["O", 0.8009, 0.5245, 0.7755], ["O", 0.9787, 0.6405, 0.7343], ["O", 0.4696, 0.0191, 0.6268], ["O", 0.6036, 0.221, 0.7283], ["O", 0.5764, 0.98, 0.8523], ["Si", 0.2298, 0.1654, 0.898], ["O", 0.8702, 0.8909, 0.6703], ["O", 0.1032, 0.159, 0.881], ["O", 0.1946, 0.8651, 0.6215], ["O", 0.5151, 0.2181, 0.9194], ["O", 0.5956, 0.2204, 0.8685], ["O", 0.2868, 0.8241, 0.8042], ["O", 0.0593, 0.1647, 0.6174], ["Si", 0.5483, 0.4781, 0.66], ["O", 0.2833, 0.9177, 0.8556], ["Si", 0.9302, 0.5296, 0.7602], ["Si", 0.4735, 0.6613, 0.7651], ["Si", 0.2107, 0.0417, 0.7745], ["O", 0.016, 0.1181, 0.6989], ["O", 0.2963, 0.2981, 0.9192], ["Si", 0.4529, 0.2071, 0.7344], ["O", 0.0203, 0.9868, 0.9619], ["O", 0.1827, 0.0216, 0.916], ["O", 0.7743, 0.0131, 0.8169], ["O", 0.4669, 0.5927, 0.7346], ["O", 0.5996, 0.8245, 0.7636], ["O", 0.7867, 0.6122, 0.967], ["O", 0.824, 0.763, 0.6212], ["Pr", 0.5916, 0.3817, 0.7922], ["Si", 0.3103, 0.0094, 0.6338], ["O", 0.7788, 0.5183, 0.9198], ["Si", 0.9846, 0.5852, 0.6533], ["Si", 0.6719, 0.9275, 0.7372], ["O", 0.1421, 0.8882, 0.7598], ["O", 0.9592, 0.2588, 0.9057], ["O", 0.5967, 0.9009, 0.6589], ["O", 0.1995, 0.4318, 0.6502]]}, "definitions": "The barrier for holes is the channel's valence edge less the insulator's, and that for electrons is the insulator's conduction edge less the channel's. By our own rule, the glass's valence edge passes over one filled level for every 20 anions, which in oxides usually puts it 0.2 to 0.7 eV under the highest, and with nitrogen can put it further. Its conduction edge passes over up to as many empty levels that are spread over fewer than ten atoms.", "run_times": ["r²SCAN and HSE06 on the channel's crystal in our DFT code (4 atoms): 11 s on 16 vCPUs (Intel Xeon).", "melt, quench and vibrations of the glass with PET-MAD, 6 runs (115 atoms): 2,128 to 2,393 s each on 4 vCPUs (AMD EPYC).", "r²SCAN relaxation of the glass in our DFT code, 6 runs (115 atoms): 228 to 1,319 s each on 16 vCPUs (Intel Xeon).", "levels of the glass in our DFT code, once with HSE06 and twice with dielectric-dependent PBE0, 6 runs (115 atoms): 410 to 557 s each on 16 vCPUs (Intel Xeon).", "melt and quench of the insulator on the channel with PET-MAD, 10 runs (295 atoms): 1,626 to 1,943 s each on 16 vCPUs (AMD EPYC, Intel Xeon).", "r²SCAN relaxation of the stack in our DFT code, 10 runs (385 atoms): 667 to 1,728 s each on 16 vCPUs (Intel Xeon)."]}